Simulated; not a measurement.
{"step": "Ti(CH3CH(CH3)O)4* → Ti(CH3CH(CH3)O)3(CH3C(CH3)O)* + H*", "covered_by": "CH3CH(CH3)O*, 5 in the cell, or 2.8 a nm²", "face": "C54-TiSi₂(111)", "about": "Part of a network of reactions for the thermal atomic layer deposition of TiSi2 on itself. The slab was cut from the crystal at rev-vdW-DF2's lattice (a = 4.805, b = 8.267, c = 8.541 Å), and is 6.9 Å thick, with its lowest 42% of atoms held and Si outermost. In rev-vdW-DF2 it had the lowest surface energy of 26 endings of 9 low-index faces that aren't polar, each in its smallest cell, at chemical potentials midway between those of the film's equilibria with its two neighbouring solids. In rev-vdW-DF2's tests of this slab with Cl, CO and an adatom, a finer k-mesh than the energies' moved an energy of adsorption by up to 0.01 eV (1.1%), a wider cell (where the site was the same) by 0.006 eV (0.5%), and more held layers by 0.04 eV (3.5%), where the percentages are of those energies' mean size. The film is taken to be this form of the crystal, though it may grow in another, or be amorphous.", "method": "Plane-wave PAW DFT in our DFT code. rev-vdW-DF2 made the structures and vibrations, from starts that learned potentials proposed, and r²SCAN+rVV10, optB88-vdW and RPBE are single points on those structures. optB88-vdW is close kin to rev-vdW-DF2, so their agreement shows little. RPBE has no dispersion, so it binds large fragments too weakly, to the slab and to each other. A star marks what is adsorbed. Energies are electronic, with no zero-point energy unless they say so. PET-MAD ran with D3 dispersion. The slab is Ti32Si64, with its lowest 40 atoms held, in a cell of 1.82 nm² by 30 Å, with a dipole correction. Its k-mesh is 2×2 shifted for structures and 2×2 shifted for energies, which are extrapolated from a Gaussian smearing of 0.2 eV. Each energy had a search for lower electronic states. rev-vdW-DF2's also tested for a magnet, and the other methods have spin only where it found one. In a bond or a structure the slab's atoms are marked (s) and the layer's (l), and z is from the slab's highest atom under the layer alone. Atoms count as bonded within 1.22 times the sum of their covalent radii plus 0.1 Å, and hollows of different stacking aren't told apart. Wavenumbers are with the slab held still, so by the reduced mass the stretch of a bond to one of its atoms is too low, by up to about half where that atom is much the lighter. The layer is held still too, so the stretch of a heavy atom's bond to one of its light atoms can be several times too low. The layer's copies are spectators, and whatever the equation names is added to them. Every structure has that same count, which stay whole on the slab but are arranged anew, and its energy is taken against the layer alone, as its own search arranged it, which needn't be the lowest way. What is added can squeeze the spectators into the rest of a small cell, which can cost more than on a wide face at this coverage. Only a metal atom that is added, bare or in a complex, may bond to spectators, and not if one of its ligands is their like. Any other bond to one counts as another species, and so as another step. Whether such a layer would form, or last at a process's temperature, isn't tested here. Each reactant and product is at its lowest found, in a cell of its own with the whole layer. But Ti(CH3CH(CH3)O)4* was sought by landing the free molecule, so a lower form may lie behind a barrier. A path may pass through such a form, and the values still count from the given one.", "the_layer_alone_in_rev-vdW-DF2": {"copies_by_their_bonds": {"O to 1 Si and 1 Ti": 4, "O to 1 Si": 1}, "it_rebuilds_the_face": "It moves atoms of the slab by up to about 1.1 Å."}, "search": "The learned potential PET-MAD began 18 scans and 40 guesses with the bonds half made, tried tops in 160 further arrangements of the spectators, and refined the lowest. DFT tried 3 of its lowest paths, and a lower one may exist. Moves between sites, of the spectators too, are taken to be faster than the step.", "known_errors": ["Against 15 barriers of small molecules on Ru, Rh, Ir and NiAl, derived from measurements (three are those of functionals that match molecular beams, one of them RPBE), the mean absolute error was 0.41 eV (46% of the mean size) in rev-vdW-DF2, 0.50 (55%) in r²SCAN+rVV10, 0.35 (39%) in optB88-vdW and 0.16 (18%) in RPBE. On average rev-vdW-DF2 put the 7 from the gas 0.56 eV (77%) too low, the 5 splittings on the surface 0.29 eV (31%) too low and the 3 recombinations 0.28 eV (22%) too high. In rev-vdW-DF2, 29 differences between them of over 0.2 eV (0.87 on average) were 58% off, and 86% had the right sign. So rev-vdW-DF2 missed our pass mark (0.2 eV and 25%, with differences under 50% off and 85% right in sign). RPBE met it. Trends between faces are barely tested. No measured case had a halogen, a precursor or a large ligand, or was on Mo or a silicide.", "In all 26 whole reactions that were checked against tabulated enthalpies (of metal halides, carbonyls and RuO₄), all four methods put the way from the gaseous precursor to the film too far uphill, by a mean 1.6 to 1.9 eV a molecule (47% to 57% of the mean size). Their spread doesn't show this error, and how it's shared among the steps is unknown.", "That check is of clean faces. Among spectators only two values were checked, water's binding among O on Ru and CO's barrier to burning among O on Rh (with 0.44 of a layer, against the measured 0.5), and the mean absolute error was 0.18 eV (20% of the mean size) in rev-vdW-DF2, 0.33 (37%) in r²SCAN+rVV10, 0.18 (21%) in optB88-vdW and 0.27 (30%) in RPBE. These are too few for a pass.", "A lower arrangement may exist. A fragment that is no step's reactant has seldom had such a start.", "Of 161 random states and tops on covered faces, a search twice as long from another seed found one lower by over 0.1 eV for 29 (18%), by 1.12 eV at most, and only a higher one for 25. It found one for 1 of the 2 that had none.", "In 14 random cases with no spin in the narrower cells, VASP's r²SCAN+rVV10 gave the saddles' heights over their two ends within 0.008 eV of this program's on average (1.0% of their mean size), and 0.04 eV at worst."], "outcome": "The top is a saddle that was converged on DFT's forces, with a negative curvature along its mode. DFT relaxations from its two sides gave the structures before and after it. Those could stop at 0.05 eV/Å, so either may be a shelf and no true minimum.", "top_above_the_reactants_eV": {"covered": {"rev-vdW-DF2": 1.72, "r²SCAN+rVV10": 1.79, "optB88-vdW": 1.66, "RPBE": 1.82, "range": "0.16 eV, 9% of their mean size (0.13 eV without RPBE)"}, "clean": {"rev-vdW-DF2": 1.15, "r²SCAN+rVV10": 1.21, "optB88-vdW": 1.22, "RPBE": 1.64}}, "top_above_the_free_molecule_eV": {"covered": {"rev-vdW-DF2": 0.74, "r²SCAN+rVV10": 0.74, "optB88-vdW": 0.27, "RPBE": 2.79, "range": "2.52 eV, 222% of their mean size (0.47 eV without RPBE)", "signs": "agree"}, "clean": {"rev-vdW-DF2": -0.77, "r²SCAN+rVV10": -0.87, "optB88-vdW": -0.95, "RPBE": 1.95}}, "rise_of_the_top_from_the_clean_face_eV": {"rev-vdW-DF2": 1.51, "r²SCAN+rVV10": 1.61, "optB88-vdW": 1.21, "RPBE": 0.84, "range": "0.77 eV, 60% of their mean size (0.40 eV without RPBE)", "signs": "agree"}, "rates": {"about": "By transition-state theory, at kT/h over the highest in free energy of the top and the two sides, with no tunnelling, diffusion or count of equivalent paths. Where two fragments meet, a constant is per site, and is to be multiplied by both coverages. The adsorbate's atoms vibrate harmonically on a rigid slab, with imaginary modes and those under 50 cm⁻¹ raised to that, which understates the entropy of what is loosely bound. They leave out the layer's own vibrations and the entropy of its arrangements. The products apart have no energy here, so no rise to them is counted.", "°C": [200, 300, 400], "forward": {"rev-vdW-DF2_zero_point_change_to_the_top_eV": -0.2, "rev-vdW-DF2_prefactor_over_the_top_at_300_°C_per_s": "6.7e+11", "log10_rate_constant_per_s": {"rev-vdW-DF2": [-4.4, -1.5, 0.5], "r²SCAN+rVV10": [-5.2, -2.2, 0.0], "optB88-vdW": [-3.8, -1.0, 0.9], "RPBE": [-5.5, -2.4, -0.2], "range": [1.7, 1.4, 1.1], "range_without_RPBE": [1.4, 1.2, 0.9]}}, "from_the_gas": {"about": "Of an ideal gas that is trapped at every collision, and then either leaves or takes this step, on 15 sites a nm². It assumes a free way to where the path begins, which may be a ready hole in the layer, so the real chance may be orders of magnitude lower.", "collisions_per_site_and_s_at_10_Pa": [4800.0, 4400.0, 4000.0], "log10_chance_per_collision_if_the_way_in_is_free": {"rev-vdW-DF2": [-14.1, -12.9, -12.0], "r²SCAN+rVV10": [-14.2, -12.9, -12.0], "optB88-vdW": [-9.1, -8.7, -8.4], "RPBE": [-36.0, -30.9, -27.3], "range": [26.9, 22.2, 18.9], "range_without_RPBE": [5.1, 4.2, 3.6]}}}, "in_rev-vdW-DF2": {"apart": {"Ti(CH3CH(CH3)O)4*": "it lies clear of the slab"}, "along_the_path": {"before": {"eV_against_the_top_on_the_structures_mesh": -1.44, "parting_C17–H18_Å": 1.11, "bonded": "no bond to the slab"}, "top": {"eV_against_the_top_on_the_structures_mesh": 0.0, "parting_C17–H18_Å": 2.12, "bonded": "H to 1 Si and 1 Ti"}, "after": {"eV_against_the_top_on_the_structures_mesh": -0.05, "parting_C17–H18_Å": 2.77, "bonded": "H to 1 Si and 1 Ti"}}, "at_the_top": {"bonds_to_the_slab_Å": {"H18–Si(s)": [1.67], "H18–Ti(s)": [2.03]}, "own_bonds_Å": {"C2–C6": 1.52, "C6–C8": 1.52, "Ti1–O12": 1.8, "C6–O12": 1.42, "C13–C17": 1.49, "C17–C19": 1.49, "Ti1–O23": 1.89, "C17–O23": 1.32, "C24–C28": 1.52, "C28–C30": 1.52, "Ti1–O34": 1.8, "C28–O34": 1.43, "C35–C39": 1.52, "C39–C41": 1.52, "Ti1–O45": 1.8, "C39–O45": 1.43}, "bader_charge_e": -0.35, "bader_charges_e": {"Ti1": 2.15, "C2": 0.03, "C6": 0.54, "C8": 0.03, "O12": -1.11, "C13": 0.0, "C17": 0.64, "C19": 0.01, "O23": -1.15, "C24": 0.03, "C28": 0.52, "C30": 0.02, "O34": -1.09, "C35": 0.02, "C39": 0.52, "C41": 0.01, "O45": -1.09}, "work_function_eV": {"the_layer_alone": 3.44, "with_it": 3.06}, "moment_of_the_cell_μB": 0.59, "wavenumbers_cm-1": "135i 34 44 49 50 51 60 67 68 71 75 78 85 93 100 108 131 135 148 163 166 169 198 211 228 237 244 245 249 270 281 293 301 329 353 364 398 414 417 445 455 468 488 534 576 594 616 623 694 795 842 844 845 897 898 900 900 912 915 915 925 969 973 990 1006 1015 1096 1101 1114 1117 1120 1124 1143 1149 1150 1198 1237 1286 1307 1310 1311 1313 1314 1314 1338 1342 1342 1345 1345 1359 1362 1363 1389 1396 1408 1420 1421 1425 1427 1428 1432 1435 1437 1440 1440 1448 1454 1456 2848 2852 2865 2874 2882 2932 2938 2941 2941 2942 2946 2953 2992 3005 3006 3007 3009 3015 3016 3018 3020 3020 3021 3022 3023 3031 3041", "to_the_nearest_spectators_Å": ["H31–H(l) 2.17", "H22–H(l) 2.27", "H29–H(l) 2.30"], "structure_Å": "Ti1 0.00 0.00 3.69; C2 3.33 -1.02 5.95; H3 3.88 -1.27 5.03; H4 4.06 -0.80 6.74; H5 2.75 -1.91 6.25; C6 2.40 0.16 5.72; H7 3.00 1.04 5.40; C8 1.60 0.53 6.96; H9 1.00 -0.33 7.30; H10 0.91 1.36 6.75; H11 2.27 0.84 7.78; O12 1.51 -0.14 4.65; C13 2.41 2.37 2.20; H14 2.89 1.40 2.04; H15 2.81 3.09 1.48; H16 2.68 2.74 3.21; C17 0.92 2.25 2.10; H18 0.72 2.65 0.03; C19 0.04 3.39 2.45; H20 -0.98 3.21 2.10; H21 0.01 3.52 3.55; H22 0.41 4.33 2.00; O23 0.40 1.04 2.16; C24 -2.93 1.77 6.09; H25 -2.55 1.16 6.91; H26 -2.46 2.76 6.14; H27 -4.02 1.90 6.22; C28 -2.64 1.12 4.74; H29 -3.10 0.12 4.72; C30 -3.16 1.95 3.57; H31 -2.75 2.97 3.63; H32 -4.25 2.01 3.59; H33 -2.86 1.51 2.61; O34 -1.23 0.94 4.62; C35 0.12 -3.39 4.61; H36 0.04 -2.77 5.52; H37 -0.05 -4.44 4.89; H38 1.14 -3.29 4.22; C39 -0.90 -2.96 3.56; H40 -1.91 -3.03 3.99; C41 -0.82 -3.79 2.29; H42 -0.98 -4.86 2.52; H43 -1.58 -3.48 1.56; H44 0.17 -3.69 1.81; O45 -0.71 -1.58 3.22; Ti(s) 0.30 3.93 -1.49; Si(s) 1.08 1.61 -1.23; H(l) -2.49 5.04 4.24; H(l) 2.34 5.20 2.80; H(l) -4.51 -0.47 2.98"}}, "notes": ["Ti(CH3CH(CH3)O)4* is bound differently on the clean face (Ti to 2 Si and 1 Ti; O to 1 Si (×2)), so the two faces' values are of unlike states.", "The two faces' tops are bound in unlike ways, so their difference includes a change of path.", "In RPBE the reactant lies above the free molecule at this structure, so barriers and rates from that state mean little there."], "doubts": ["Some of these results are doubtful; see the notes after them."], "notes_on_the_results": {"doubts": ["Ti(CH3CH(CH3)O)4*, with the layer, moves an atom of the slab by about 1.12 Å, so it doesn't simply lie on the face as that was cut.", "The top, with the layer, moves an atom of the slab by about 1.1 Å, so it doesn't simply lie on the face as that was cut."]}, "run_times": ["a search for a fragment's layers with the learned potential PET-MAD (239 atoms): 13,681 s on 16 vCPUs (Intel Xeon).", "anneals by molecular dynamics, and relaxations with a learned potential, and not DFT (151 atoms): 158 s on one shared H100.", "relaxations with a learned potential, and not DFT (151 atoms): 2 s on one shared H100.", "rev-vdW-DF2 relaxation of a slab in our DFT code, 5 runs (151 atoms): 327 to 572 s each on 16 vCPUs (AMD EPYC).", "rev-vdW-DF2 single point on a slab in our DFT code, with a search for lower electronic states, 4 runs (151 to 196 atoms): 55 to 445 s each on 16 vCPUs (AMD EPYC, Intel Xeon).", "a search for a fragment's poses with the learned potential PET-MAD (141 atoms): 2,427 s on 16 vCPUs (Intel Xeon).", "a search for a step's saddles with the learned potential PET-MAD, 2 runs (141 to 196 atoms): 4,389 to 5,020 s each on 16 vCPUs (AMD EPYC).", "a search for a fragment's poses among spectators with the learned potential PET-MAD (196 atoms): 9,537 s on 16 vCPUs (Intel Xeon).", "rev-vdW-DF2 search for a saddle and its ends in our DFT code, with the learned potential PET-MAD choosing the steps (196 atoms): 5,084 s on 16 vCPUs (AMD EPYC).", "r²SCAN+rVV10 single point on a slab in our DFT code, with a search for lower electronic states, 2 runs (151 to 196 atoms): 195 to 273 s each on 16 vCPUs (AMD EPYC).", "optB88-vdW single point on a slab in our DFT code, with a search for lower electronic states, 2 runs (151 to 196 atoms): 96 to 270 s each on 16 vCPUs (AMD EPYC).", "RPBE single point on a slab in our DFT code, with a search for lower electronic states, 2 runs (151 to 196 atoms): 53 to 157 s each on 16 vCPUs (AMD EPYC, Intel Xeon).", "rev-vdW-DF2 force constants of an adsorbate by finite differences in our DFT code, 8 runs (196 atoms): 1,436 to 3,012 s each on 16 vCPUs (AMD EPYC, Intel Xeon)."]}